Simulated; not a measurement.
{"series": "the dangling bonds of one stack, in a stack of HfO₂/SiO₂ on Si(001) (model 2)", "what_changes": "its site", "about": "These values are gathered from the members' own records, and the series may have further members that aren't given here. A pair of members is compared in the methods that have both. The methods disagree on it if two put it in opposite orders, each by more than any stated margin, and it's otherwise too close to tell if one is within that margin. Signs are counted likewise. A percentage is null where the mean size is within the margin. Agreement between methods doesn't show that they're right.", "quantities": [{"quantity": "the level +1/0, in eV over the valence edge of Si", "methods_and_checks": ["Plane-wave PAW DFT, with waves that fade out about a cutoff of 510 eV and end at 561, the one k-point (¼, ¼, ¼) and 0.01 eV of Gaussian smearing. The meta-GGA r²SCAN and the screened hybrid HSE06 each relaxed all the atoms, at a fixed lattice. Each cell is a periodic stack of 200 to 350 atoms or so, and a charge's images are corrected for in a model of layered dielectrics. Each charge has the lowest form that a search found near that site with the charge kept at the defect. Where a level lies outside the stack's gap, one of its charges is only metastable, and may lie several eV over a form that gives its carrier to the bands. A layer's band edges are calculated apart, in the same functional on a k-mesh, and lined up by the potential at its inner atoms. They are the bulk material's, and lack a thin layer's confinement, though a monolayer's are those of the lone sheet. A crystal's have r²SCAN's shift from spin–orbit coupling, which nothing else has, and a glass's lie in the tails of its bands. Against 10 measured levels of dangling bonds at Si and SiC under SiO₂, HSE06 was 0.58 eV off on average (28% of the gap). That failed our check, as it did no better between like cases than predicting no change. On Si its +1/0 levels were on average 0.31 eV too low (28%), and its 0/−1 levels 0.13 eV too high (12%). On SiC those of a C adatom over a second-layer C, which may not be the measured centre, were 2.01 eV too high (62%). Against 46 measured levels of main-group defects in bulk crystals, placed in the middle of such stacks' channels, HSE06 gave a value for 43, and was 0.13 eV off on average (7% of the gap). That missed our marks, but beat predicting no change between like cases. Against 24 measured levels of transition metals placed likewise, HSE06 was 0.18 eV off on average (13% of the gap). That passed our check. Against 9 measured levels in insulators, which are less surely assigned, HSE06 gave a value for 7, and was 0.54 eV off on average (8% of the insulator's calculated gap), mostly too low. That missed our marks, but beat predicting no change between like cases. Against 36 measured valence offsets at insulators, HSE06 was 0.73 eV off on average (36% of their size), mostly too low. That missed our marks, but beat predicting no change between like cases. HSE06's isotropic hyperfine couplings were a median of 22% from 9 measured ones. That missed our marks, but beat predicting no change between like cases. On HfO₂/SiO₂ on Si(001) (model 2): The disorder of so small a cell leaves a built-in field of about 0.6 V/nm in the film, in HSE06, which shifts its levels with depth."], "members": [{"member": "a dangling bond on Si, backed by three Si, 0.6 Å into the Si from interface 4, the lower (001) face of Si under SiO₂ (at H116)", "HSE06": -0.11, "HISS": -0.02, "TASK": -0.4, "r²SCAN": -0.26}, {"member": "a dangling bond on Si, backed by three Si, 0.8 Å into the Si from interface 1, the upper (001) face of Si under SiO₂ (at H106)", "HSE06": 0.05, "HISS": 0.15, "TASK": -0.24, "r²SCAN": -0.07}, {"member": "a dangling bond on Si, backed by two Si and one O, 0.6 Å into the Si from interface 1, the upper (001) face of Si under SiO₂ (at H100)", "HSE06": 0.25, "HISS": 0.36, "TASK": -0.15, "r²SCAN": -0.03}, {"member": "a dangling bond on Si, backed by two Si and one O, 0.6 Å into the Si from interface 4, the lower (001) face of Si under SiO₂ (at H114)", "HSE06": 0.2, "HISS": 0.31, "TASK": -0.22, "r²SCAN": -0.08}], "agreement": {"margin": 0.05, "HISS against HSE06": {"on_each_member's_sign": {"agree": 2, "disagree": 0, "too_close_to_tell": 2}, "on_each_pair's_order": {"agree": 5, "disagree": 0, "too_close_to_tell": 1}, "mean_difference": 0.102, "mean_absolute_difference_as_percent_of_the_mean_size": 67.2, "mean_absolute_difference_in_changes_between_members_as_percent_of_their_mean_size": 5.7}, "TASK against HSE06": {"on_each_member's_sign": {"agree": 1, "disagree": 2, "too_close_to_tell": 1}, "on_each_pair's_order": {"agree": 4, "disagree": 0, "too_close_to_tell": 2}, "mean_difference": -0.35, "mean_absolute_difference_as_percent_of_the_mean_size": 229.5, "mean_absolute_difference_in_changes_between_members_as_percent_of_their_mean_size": 40.7}, "r²SCAN against HSE06": {"on_each_member's_sign": {"agree": 1, "disagree": 1, "too_close_to_tell": 2}, "on_each_pair's_order": {"agree": 3, "disagree": 0, "too_close_to_tell": 3}, "mean_difference": -0.208, "mean_absolute_difference_as_percent_of_the_mean_size": 136.1, "mean_absolute_difference_in_changes_between_members_as_percent_of_their_mean_size": 49.6}}}, {"quantity": "the level 0/−1, in eV over the valence edge of Si", "methods_and_checks": ["Plane-wave PAW DFT, with waves that fade out about a cutoff of 510 eV and end at 561, the one k-point (¼, ¼, ¼) and 0.01 eV of Gaussian smearing. The meta-GGA r²SCAN and the screened hybrid HSE06 each relaxed all the atoms, at a fixed lattice. Each cell is a periodic stack of 200 to 350 atoms or so, and a charge's images are corrected for in a model of layered dielectrics. Each charge has the lowest form that a search found near that site with the charge kept at the defect. Where a level lies outside the stack's gap, one of its charges is only metastable, and may lie several eV over a form that gives its carrier to the bands. A layer's band edges are calculated apart, in the same functional on a k-mesh, and lined up by the potential at its inner atoms. They are the bulk material's, and lack a thin layer's confinement, though a monolayer's are those of the lone sheet. A crystal's have r²SCAN's shift from spin–orbit coupling, which nothing else has, and a glass's lie in the tails of its bands. Against 10 measured levels of dangling bonds at Si and SiC under SiO₂, HSE06 was 0.58 eV off on average (28% of the gap). That failed our check, as it did no better between like cases than predicting no change. On Si its +1/0 levels were on average 0.31 eV too low (28%), and its 0/−1 levels 0.13 eV too high (12%). On SiC those of a C adatom over a second-layer C, which may not be the measured centre, were 2.01 eV too high (62%). Against 46 measured levels of main-group defects in bulk crystals, placed in the middle of such stacks' channels, HSE06 gave a value for 43, and was 0.13 eV off on average (7% of the gap). That missed our marks, but beat predicting no change between like cases. Against 24 measured levels of transition metals placed likewise, HSE06 was 0.18 eV off on average (13% of the gap). That passed our check. Against 9 measured levels in insulators, which are less surely assigned, HSE06 gave a value for 7, and was 0.54 eV off on average (8% of the insulator's calculated gap), mostly too low. That missed our marks, but beat predicting no change between like cases. Against 36 measured valence offsets at insulators, HSE06 was 0.73 eV off on average (36% of their size), mostly too low. That missed our marks, but beat predicting no change between like cases. HSE06's isotropic hyperfine couplings were a median of 22% from 9 measured ones. That missed our marks, but beat predicting no change between like cases. On HfO₂/SiO₂ on Si(001) (model 2): The disorder of so small a cell leaves a built-in field of about 0.6 V/nm in the film, in HSE06, which shifts its levels with depth."], "members": [{"member": "a dangling bond on Si, backed by three Si, 0.6 Å into the Si from interface 4, the lower (001) face of Si under SiO₂ (at H116)", "HSE06": 0.83, "HISS": 1.17, "TASK": 0.61, "r²SCAN": 0.57}, {"member": "a dangling bond on Si, backed by three Si, 0.8 Å into the Si from interface 1, the upper (001) face of Si under SiO₂ (at H106)", "HSE06": 0.81, "HISS": 1.16, "TASK": 0.56, "r²SCAN": 0.55}, {"member": "a dangling bond on Si, backed by two Si and one O, 0.6 Å into the Si from interface 1, the upper (001) face of Si under SiO₂ (at H100)", "HSE06": 1.09, "HISS": 1.45, "TASK": 0.84, "r²SCAN": 0.84}, {"member": "a dangling bond on Si, backed by two Si and one O, 0.6 Å into the Si from interface 4, the lower (001) face of Si under SiO₂ (at H114)", "HSE06": 1.13, "HISS": 1.49, "TASK": 0.85, "r²SCAN": 0.87}], "agreement": {"margin": 0.05, "HISS against HSE06": {"on_each_member's_sign": {"agree": 4, "disagree": 0}, "on_each_pair's_order": {"agree": 4, "disagree": 0, "too_close_to_tell": 2}, "mean_difference": 0.352, "mean_absolute_difference_as_percent_of_the_mean_size": 36.5, "mean_absolute_difference_in_changes_between_members_as_percent_of_their_mean_size": 5.7}, "TASK against HSE06": {"on_each_member's_sign": {"agree": 4, "disagree": 0}, "on_each_pair's_order": {"agree": 4, "disagree": 0, "too_close_to_tell": 2}, "mean_difference": -0.25, "mean_absolute_difference_as_percent_of_the_mean_size": 25.9, "mean_absolute_difference_in_changes_between_members_as_percent_of_their_mean_size": 14.8}, "r²SCAN against HSE06": {"on_each_member's_sign": {"agree": 4, "disagree": 0}, "on_each_pair's_order": {"agree": 4, "disagree": 0, "too_close_to_tell": 2}, "mean_difference": -0.258, "mean_absolute_difference_as_percent_of_the_mean_size": 26.7, "mean_absolute_difference_in_changes_between_members_as_percent_of_their_mean_size": 2.5}}}, {"quantity": "the formation energy of charge +1, in eV, from the site with its H, with atoms exchanged with their elements and the Fermi level at the valence edge of Si", "methods_and_checks": ["Plane-wave PAW DFT, with waves that fade out about a cutoff of 510 eV and end at 561, the one k-point (¼, ¼, ¼) and 0.01 eV of Gaussian smearing. The meta-GGA r²SCAN and the screened hybrid HSE06 each relaxed all the atoms, at a fixed lattice. Each cell is a periodic stack of 200 to 350 atoms or so, and a charge's images are corrected for in a model of layered dielectrics. Each charge has the lowest form that a search found near that site with the charge kept at the defect. Where a level lies outside the stack's gap, one of its charges is only metastable, and may lie several eV over a form that gives its carrier to the bands. A layer's band edges are calculated apart, in the same functional on a k-mesh, and lined up by the potential at its inner atoms. They are the bulk material's, and lack a thin layer's confinement, though a monolayer's are those of the lone sheet. A crystal's have r²SCAN's shift from spin–orbit coupling, which nothing else has, and a glass's lie in the tails of its bands. Against 10 measured levels of dangling bonds at Si and SiC under SiO₂, HSE06 was 0.58 eV off on average (28% of the gap). That failed our check, as it did no better between like cases than predicting no change. On Si its +1/0 levels were on average 0.31 eV too low (28%), and its 0/−1 levels 0.13 eV too high (12%). On SiC those of a C adatom over a second-layer C, which may not be the measured centre, were 2.01 eV too high (62%). Against 46 measured levels of main-group defects in bulk crystals, placed in the middle of such stacks' channels, HSE06 gave a value for 43, and was 0.13 eV off on average (7% of the gap). That missed our marks, but beat predicting no change between like cases. Against 24 measured levels of transition metals placed likewise, HSE06 was 0.18 eV off on average (13% of the gap). That passed our check. Against 9 measured levels in insulators, which are less surely assigned, HSE06 gave a value for 7, and was 0.54 eV off on average (8% of the insulator's calculated gap), mostly too low. That missed our marks, but beat predicting no change between like cases. Against 36 measured valence offsets at insulators, HSE06 was 0.73 eV off on average (36% of their size), mostly too low. That missed our marks, but beat predicting no change between like cases. HSE06's isotropic hyperfine couplings were a median of 22% from 9 measured ones. That missed our marks, but beat predicting no change between like cases. On HfO₂/SiO₂ on Si(001) (model 2): The disorder of so small a cell leaves a built-in field of about 0.6 V/nm in the film, in HSE06, which shifts its levels with depth."], "members": [{"member": "a dangling bond on Si, backed by three Si, 0.6 Å into the Si from interface 4, the lower (001) face of Si under SiO₂ (at H116)", "HSE06": 1.27, "HISS": 1.24, "r²SCAN": 1.36}, {"member": "a dangling bond on Si, backed by three Si, 0.8 Å into the Si from interface 1, the upper (001) face of Si under SiO₂ (at H106)", "HSE06": 1.13, "HISS": 1.09, "r²SCAN": 1.2}, {"member": "a dangling bond on Si, backed by two Si and one O, 0.6 Å into the Si from interface 1, the upper (001) face of Si under SiO₂ (at H100)", "HSE06": 1.13, "HISS": 1.09, "r²SCAN": 1.36}, {"member": "a dangling bond on Si, backed by two Si and one O, 0.6 Å into the Si from interface 4, the lower (001) face of Si under SiO₂ (at H114)", "HSE06": 1.18, "HISS": 1.14, "r²SCAN": 1.4}], "agreement": {"margin": 0.05, "all methods": {"on_each_member's_sign": {"agree": 4, "disagree": 0}, "on_each_pair's_order": {"agree": 1, "disagree": 0, "too_close_to_tell": 5}}, "HISS against HSE06": {"on_each_member's_sign": {"agree": 4, "disagree": 0}, "on_each_pair's_order": {"agree": 3, "disagree": 0, "too_close_to_tell": 3}, "mean_difference": -0.0375, "mean_absolute_difference_as_percent_of_the_mean_size": 3.2, "mean_absolute_difference_in_changes_between_members_as_percent_of_their_mean_size": 6.4}, "r²SCAN against HSE06": {"on_each_member's_sign": {"agree": 4, "disagree": 0}, "on_each_pair's_order": {"agree": 1, "disagree": 0, "too_close_to_tell": 5}, "mean_difference": 0.153, "mean_absolute_difference_as_percent_of_the_mean_size": 13.0, "mean_absolute_difference_in_changes_between_members_as_percent_of_their_mean_size": 129.8}}}, {"quantity": "the formation energy of charge 0, in eV, from the site with its H, with atoms exchanged with their elements", "methods_and_checks": ["Plane-wave PAW DFT, with waves that fade out about a cutoff of 510 eV and end at 561, the one k-point (¼, ¼, ¼) and 0.01 eV of Gaussian smearing. The meta-GGA r²SCAN and the screened hybrid HSE06 each relaxed all the atoms, at a fixed lattice. Each cell is a periodic stack of 200 to 350 atoms or so, and a charge's images are corrected for in a model of layered dielectrics. Each charge has the lowest form that a search found near that site with the charge kept at the defect. Where a level lies outside the stack's gap, one of its charges is only metastable, and may lie several eV over a form that gives its carrier to the bands. A layer's band edges are calculated apart, in the same functional on a k-mesh, and lined up by the potential at its inner atoms. They are the bulk material's, and lack a thin layer's confinement, though a monolayer's are those of the lone sheet. A crystal's have r²SCAN's shift from spin–orbit coupling, which nothing else has, and a glass's lie in the tails of its bands. Against 10 measured levels of dangling bonds at Si and SiC under SiO₂, HSE06 was 0.58 eV off on average (28% of the gap). That failed our check, as it did no better between like cases than predicting no change. On Si its +1/0 levels were on average 0.31 eV too low (28%), and its 0/−1 levels 0.13 eV too high (12%). On SiC those of a C adatom over a second-layer C, which may not be the measured centre, were 2.01 eV too high (62%). Against 46 measured levels of main-group defects in bulk crystals, placed in the middle of such stacks' channels, HSE06 gave a value for 43, and was 0.13 eV off on average (7% of the gap). That missed our marks, but beat predicting no change between like cases. Against 24 measured levels of transition metals placed likewise, HSE06 was 0.18 eV off on average (13% of the gap). That passed our check. Against 9 measured levels in insulators, which are less surely assigned, HSE06 gave a value for 7, and was 0.54 eV off on average (8% of the insulator's calculated gap), mostly too low. That missed our marks, but beat predicting no change between like cases. Against 36 measured valence offsets at insulators, HSE06 was 0.73 eV off on average (36% of their size), mostly too low. That missed our marks, but beat predicting no change between like cases. HSE06's isotropic hyperfine couplings were a median of 22% from 9 measured ones. That missed our marks, but beat predicting no change between like cases. On HfO₂/SiO₂ on Si(001) (model 2): The disorder of so small a cell leaves a built-in field of about 0.6 V/nm in the film, in HSE06, which shifts its levels with depth."], "members": [{"member": "a dangling bond on Si, backed by three Si, 0.6 Å into the Si from interface 4, the lower (001) face of Si under SiO₂ (at H116)", "HSE06": 1.16, "HISS": 1.22, "r²SCAN": 1.11}, {"member": "a dangling bond on Si, backed by three Si, 0.8 Å into the Si from interface 1, the upper (001) face of Si under SiO₂ (at H106)", "HSE06": 1.18, "HISS": 1.24, "r²SCAN": 1.13}, {"member": "a dangling bond on Si, backed by two Si and one O, 0.6 Å into the Si from interface 1, the upper (001) face of Si under SiO₂ (at H100)", "HSE06": 1.38, "HISS": 1.45, "r²SCAN": 1.33}, {"member": "a dangling bond on Si, backed by two Si and one O, 0.6 Å into the Si from interface 4, the lower (001) face of Si under SiO₂ (at H114)", "HSE06": 1.38, "HISS": 1.45, "r²SCAN": 1.33}], "agreement": {"margin": 0.05, "all methods": {"on_each_member's_sign": {"agree": 4, "disagree": 0}, "on_each_pair's_order": {"agree": 4, "disagree": 0, "too_close_to_tell": 2}}, "HISS against HSE06": {"on_each_member's_sign": {"agree": 4, "disagree": 0}, "on_each_pair's_order": {"agree": 4, "disagree": 0, "too_close_to_tell": 2}, "mean_difference": 0.065, "mean_absolute_difference_as_percent_of_the_mean_size": 5.1, "mean_absolute_difference_in_changes_between_members_as_percent_of_their_mean_size": 4.7}, "r²SCAN against HSE06": {"on_each_member's_sign": {"agree": 4, "disagree": 0}, "on_each_pair's_order": {"agree": 4, "disagree": 0, "too_close_to_tell": 2}, "mean_difference": -0.05, "mean_absolute_difference_as_percent_of_the_mean_size": 3.9, "mean_absolute_difference_in_changes_between_members_as_percent_of_their_mean_size": 0.0}}}, {"quantity": "the formation energy of charge −1, in eV, from the site with its H, with atoms exchanged with their elements and the Fermi level at the valence edge of Si", "methods_and_checks": ["Plane-wave PAW DFT, with waves that fade out about a cutoff of 510 eV and end at 561, the one k-point (¼, ¼, ¼) and 0.01 eV of Gaussian smearing. The meta-GGA r²SCAN and the screened hybrid HSE06 each relaxed all the atoms, at a fixed lattice. Each cell is a periodic stack of 200 to 350 atoms or so, and a charge's images are corrected for in a model of layered dielectrics. Each charge has the lowest form that a search found near that site with the charge kept at the defect. Where a level lies outside the stack's gap, one of its charges is only metastable, and may lie several eV over a form that gives its carrier to the bands. A layer's band edges are calculated apart, in the same functional on a k-mesh, and lined up by the potential at its inner atoms. They are the bulk material's, and lack a thin layer's confinement, though a monolayer's are those of the lone sheet. A crystal's have r²SCAN's shift from spin–orbit coupling, which nothing else has, and a glass's lie in the tails of its bands. Against 10 measured levels of dangling bonds at Si and SiC under SiO₂, HSE06 was 0.58 eV off on average (28% of the gap). That failed our check, as it did no better between like cases than predicting no change. On Si its +1/0 levels were on average 0.31 eV too low (28%), and its 0/−1 levels 0.13 eV too high (12%). On SiC those of a C adatom over a second-layer C, which may not be the measured centre, were 2.01 eV too high (62%). Against 46 measured levels of main-group defects in bulk crystals, placed in the middle of such stacks' channels, HSE06 gave a value for 43, and was 0.13 eV off on average (7% of the gap). That missed our marks, but beat predicting no change between like cases. Against 24 measured levels of transition metals placed likewise, HSE06 was 0.18 eV off on average (13% of the gap). That passed our check. Against 9 measured levels in insulators, which are less surely assigned, HSE06 gave a value for 7, and was 0.54 eV off on average (8% of the insulator's calculated gap), mostly too low. That missed our marks, but beat predicting no change between like cases. Against 36 measured valence offsets at insulators, HSE06 was 0.73 eV off on average (36% of their size), mostly too low. That missed our marks, but beat predicting no change between like cases. HSE06's isotropic hyperfine couplings were a median of 22% from 9 measured ones. That missed our marks, but beat predicting no change between like cases. On HfO₂/SiO₂ on Si(001) (model 2): The disorder of so small a cell leaves a built-in field of about 0.6 V/nm in the film, in HSE06, which shifts its levels with depth."], "members": [{"member": "a dangling bond on Si, backed by three Si, 0.6 Å into the Si from interface 4, the lower (001) face of Si under SiO₂ (at H116)", "HSE06": 1.99, "HISS": 2.4, "r²SCAN": 1.68}, {"member": "a dangling bond on Si, backed by three Si, 0.8 Å into the Si from interface 1, the upper (001) face of Si under SiO₂ (at H106)", "HSE06": 1.99, "HISS": 2.4, "r²SCAN": 1.68}, {"member": "a dangling bond on Si, backed by two Si and one O, 0.6 Å into the Si from interface 1, the upper (001) face of Si under SiO₂ (at H100)", "HSE06": 2.47, "HISS": 2.9, "r²SCAN": 2.16}, {"member": "a dangling bond on Si, backed by two Si and one O, 0.6 Å into the Si from interface 4, the lower (001) face of Si under SiO₂ (at H114)", "HSE06": 2.51, "HISS": 2.94, "r²SCAN": 2.2}], "agreement": {"margin": 0.05, "all methods": {"on_each_member's_sign": {"agree": 4, "disagree": 0}, "on_each_pair's_order": {"agree": 4, "disagree": 0, "too_close_to_tell": 2}}, "HISS against HSE06": {"on_each_member's_sign": {"agree": 4, "disagree": 0}, "on_each_pair's_order": {"agree": 4, "disagree": 0, "too_close_to_tell": 2}, "mean_difference": 0.42, "mean_absolute_difference_as_percent_of_the_mean_size": 18.7, "mean_absolute_difference_in_changes_between_members_as_percent_of_their_mean_size": 3.9}, "r²SCAN against HSE06": {"on_each_member's_sign": {"agree": 4, "disagree": 0}, "on_each_pair's_order": {"agree": 4, "disagree": 0, "too_close_to_tell": 2}, "mean_difference": -0.31, "mean_absolute_difference_as_percent_of_the_mean_size": 13.8, "mean_absolute_difference_in_changes_between_members_as_percent_of_their_mean_size": 0.0}}}]}